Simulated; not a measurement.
{"fragment": "W(CH3)2", "formula": "WC2H6", "face": "W(110)", "about": "Part of a network of reactions for the thermal atomic layer deposition of W on itself. The slab was cut from the crystal at rev-vdW-DF2's lattice (a = 3.172 Å), and is 6.7 Å thick, with its lowest 50% of atoms held. In rev-vdW-DF2's tests of this slab with Cl, CO and an adatom, a finer k-mesh than the energies' moved an energy of adsorption by up to 0.04 eV (2.1%), a wider cell (where the site was the same) by 0.010 eV (0.5%), and more held layers by 0.02 eV (0.8%), where the percentages are of those energies' mean size.", "method": "Plane-wave PAW DFT. rev-vdW-DF2 made the structures and vibrations, from starts that learned potentials proposed, and r²SCAN+rVV10, optB88-vdW and RPBE are single points on those structures. optB88-vdW is close kin to rev-vdW-DF2, so their agreement shows little, and RPBE has no dispersion, so it binds large fragments too weakly. A star marks what is adsorbed. Each fragment is alone in its cell on a clean face, where a film that grows is crowded and rough. Energies are electronic, with no zero-point energy unless they say so. The slab is W64, with its lowest 32 atoms held, in a cell of 1.14 nm² by 25 Å, with a dipole correction. Its k-mesh is 3×3 for structures and 3×3 for energies, which are extrapolated from a Gaussian smearing of 0.2 eV. Each energy had a search for lower electronic states. rev-vdW-DF2's also tested for a magnet, and the other methods have spin only where it found one. Free molecules and solids were relaxed in rev-vdW-DF2 too, in cells and meshes of their own, and each method has one cutoff for them and the slab. Atoms count as bonded within 1.22 times the sum of their covalent radii plus 0.1 Å, and hollows of different stacking aren't told apart. Wavenumbers are with the slab held still, so by the reduced mass the stretch of a bond to one of its atoms is too low, by up to about half where that atom is much the lighter.", "search": "The learned potential PET-MAD relaxed 112 starts, which were made by docking it at random sites. It then tried 64 changes to the lowest. Another learned potential relaxed 144 more starts. DFT relaxed 4 of the proposed structures.", "known_errors": ["Against 9 binding energies of H, O and small molecules on Ru, Rh and Ir, derived from measurements, the mean absolute error was 0.33 eV (29% of the mean size) in rev-vdW-DF2, 0.49 (43%) in r²SCAN+rVV10, 0.33 (29%) in optB88-vdW and 0.29 (25%) in RPBE. In rev-vdW-DF2, all of them were too strong. RPBE's error is mostly that of NH₃ and two alkanes, which it binds too weakly or not at all. In rev-vdW-DF2, 7 differences between them of over 0.2 eV (0.61 on average) were 25% off, and 100% had the right sign. So rev-vdW-DF2 missed our pass mark (0.2 eV and 25%, with differences under 50% off and 85% right in sign). Trends between faces are barely tested. No measured case had a halogen, a precursor or a large ligand, or was on Mo or a compound.", "In all 26 whole reactions that were checked against tabulated enthalpies (of metal halides, carbonyls and RuO₄), all four methods put the way from the gaseous precursor to the film too far uphill, by a mean 1.6 to 1.9 eV a molecule (47% to 57% of the mean size). Their spread doesn't show this error, and how it's shared among the steps is unknown.", "A random 75 early fragments were searched again, about three times as hard and from another seed. In rev-vdW-DF2 that found a state over 0.1 eV lower (3% of a mean formation energy) in 6 of them, by at most 0.8 eV. The larger ones among them had had about 50 to 65 starts on PET-MAD, where later ones have 112."], "first_starts_that_became_something_else_on_PET-MAD": {"W(CH3)* + CH3*": 3, "W(CH2)(CH3)* + H*": 2}, "formation_energy_eV": {"reaction": "W(solid) + 2 CH4(g) → W(CH3)2* + H2(g)", "rev-vdW-DF2": 0.87, "r²SCAN+rVV10": 0.73, "optB88-vdW": 0.86, "RPBE": 1.64, "range": "0.91 eV, 89% of their mean size (0.14 eV without RPBE)", "signs": "agree"}, "in_rev-vdW-DF2": {"bonded": "W to 4 W; C to 1 W (×2); H to 1 W (×2)", "bonds_to_the_slab_Å": {"W1–W(s)": [2.51, 2.51, 2.85, 2.85], "C2–W(s)": [2.45], "H3–W(s)": [2.13], "C6–W(s)": [2.45], "H7–W(s)": [2.13]}, "own_bonds_Å": {"W1–C2": 2.19, "C2–H3": 1.15, "C2–H4": 1.11, "C2–H5": 1.11, "W1–C6": 2.19, "C6–H7": 1.15, "C6–H8": 1.11, "C6–H9": 1.11}, "bader_charge_e": -0.48, "bader_charges_e": {"W1": 0.52, "C2": -0.54, "H3": -0.01, "H4": 0.02, "H5": 0.02, "C6": -0.54, "H7": -0.01, "H8": 0.02, "H9": 0.02}, "work_function_eV": {"clean": 5.02, "with_it": 4.28}, "d_band_centre_of_the_bonded_atoms_when_clean_eV": 0.0, "largest_move_of_a_slab_atom_Å": 0.17, "wavenumbers_cm-1": "87 102 145 149 180 242 254 292 307 427 475 555 576 591 597 1237 1242 1246 1250 1372 1372 2451 2459 2883 2884 2949 2950", "poses_and_their_eV_above_it_on_the_structures_mesh": [["W to 4 W; C to 1 W (×2); H to 1 W (×2)", 0.0], ["W to 4 W; C to 1 W (×2); H to 1 W (×2)", 0.82], ["W to 3 W; C to 1 W; H to 1 W", 0.85]], "structure_Å": "W1 0.00 0.00 1.92; C2 1.69 -1.20 2.61; H3 2.54 -1.80 2.11; H4 2.26 -0.49 3.24; H5 1.21 -1.97 3.24; C6 -1.70 1.20 2.61; H7 -2.54 1.79 2.11; H8 -1.21 1.96 3.24; H9 -2.26 0.48 3.24; W(s) -0.94 -1.33 0.01; W(s) -1.83 1.30 0.16; W(s) 1.83 -1.30 0.16; W(s) 0.94 1.33 0.01"}, "run_times": ["a search for a fragment's poses with the learned potential PET-MAD (73 atoms): 448 s on 16 vCPUs (Intel Xeon).", "relaxations with a learned potential, and not DFT (73 atoms): 15 s on one shared H100.", "rev-vdW-DF2 relaxation of a slab, 5 runs (64 to 73 atoms): 78 to 511 s each on 16 vCPUs (AMD EPYC, Intel Xeon).", "rev-vdW-DF2 single point on a slab, with a search for lower electronic states, 3 runs (64 to 73 atoms): 122 to 433 s each on 16 vCPUs (AMD EPYC, Intel Xeon).", "r²SCAN+rVV10 single point on a slab, with a search for lower electronic states, 2 runs (64 to 73 atoms): 151 to 184 s each on 16 vCPUs (AMD EPYC).", "optB88-vdW single point on a slab, with a search for lower electronic states, 2 runs (64 to 73 atoms): 45 to 136 s each on 16 vCPUs (AMD EPYC).", "RPBE single point on a slab, with a search for lower electronic states, 2 runs (64 to 73 atoms): 29 to 93 s each on 16 vCPUs (AMD EPYC, Intel Xeon).", "rev-vdW-DF2 force constants of an adsorbate by finite differences in the DFT code, 2 runs (73 atoms): 914 to 1,918 s each on 16 vCPUs (AMD EPYC)."]}